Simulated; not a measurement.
{"material": "amorphous Hf₃₆La₃₄Zr₃₀ oxide", "family": "amorphous high-κ oxides", "design": {"base": "Zr", "second": "Hf", "second_percent": 36, "third": "La", "third_percent": 34, "fourth": null, "fourth_percent": 0, "nitrogen": 0}, "nominal_atomic_percent": {"Hf": 12.72, "La": 12.01, "O": 64.66, "Zr": 10.6}, "method": "One cell of this glass, which learned potentials quenched from the melt and DFT then relaxed. One cell's values scatter about the glass's. Springs kept the hot anions from pairing. So fast a quench leaves more disorder than a real glass has, and the composition may really crystallise or unmix. VASP then calculated the cells in r²SCAN+rVV10 at one k-point, without spin. A cell counts as relaxed if no force is over 0.15 eV/Å. A learned potential proposes how the ions follow a strain or a field, and directions in which it slides are pinned. That can leave one cell's modulus a fifth too high. The moduli are Voigt's averages, an upper bound. Neighbours are counted within 1.32 times the cation's usual distance to its three nearest anions, and their means are over the cations. The mean bond length averages each kind of bond's median. The formation energy is from the elements' crystals and molecules, whose runs had their own cutoff and k-meshes, with no correction. The electrons' responses are plain r²SCAN's. The spectrum is of independent electrons on a finer mesh, with the empty bands raised by HSE06's shift. Tauc's line is fitted where α is 30,000 to 200,000 per cm, and no gap is given where it ends well below the cells' lowest transitions. The index is at 633 nm, from ε∞ in a finite field, with that spectrum's dispersion.", "check_against_measurements": {"summary": "Against measurements on dense films and bulk glasses of oxides and oxynitrides, this method's mean error, and its root-mean-square error in a change, were: density 1% low and 5% (45 cases); Young's modulus 18% low and 21% (29 cases); index 1% high and 3% (34 cases); dielectric constant κ 3% low and 37% (76 cases); Tauc gap 13% low and 23% (31 cases, and 1 with no value). Over amorphous materials of all sorts, they were 1% high and 2% for 50 bond lengths, and 1% high and 13% for 53 coordination numbers. No formation energy or thermal conductivity was compared.", "properties": {"density": {"bar": "met", "least_change_taken_as_resolved": "12%"}, "Young's modulus": {"bar": "missed, with an error in a change of 21% (23% among films), against a bar of 11% and 64% for predicting no change", "least_change_taken_as_resolved": "26%"}, "refractive index": {"bar": "missed, with an error in a change of 4.1% among films, against a bar of 3.5% and 19% for predicting no change", "least_change_taken_as_resolved": "7%"}, "dielectric constant κ": {"bar": "missed, with an error in a change of 37% (45% among films), against a bar of 15% and 90% for predicting no change", "least_change_taken_as_resolved": "57%"}, "Tauc gap": {"bar": "missed, with an error in a change of 23%, against a bar of 9% and 39% for predicting no change", "least_change_taken_as_resolved": "26%"}, "mean bond length": {"bar": "missed, with an error in a change of 2.7% among films, against a bar of 2% and 22% for predicting no change", "least_change_taken_as_resolved": "4%"}, "mean coordination number": {"bar": "missed, with an error in a change of 13% (15% among films), against a bar of 10% and 69% for predicting no change", "least_change_taken_as_resolved": "17%"}}}, "known_limit": "In the comparison with measurements, five of nine films with much La or Zr had a calculated κ of 1.6 to 1.8 times the measured one, though two of LaLuO₃ had a third too little. So a rise in κ that comes from adding either may not be real.", "atoms_in_the_cell": {"Hf": 13, "La": 12, "O": 64, "Zr": 10}, "density_g_per_cm3": 7.418, "youngs_modulus_gpa": 140.264, "mean_coordination": 6.829, "mean_bond_length_angstrom": 2.288, "formation_energy_ev_per_atom": -3.762, "static_dielectric_constant": 22.971, "refractive_index": 2.134, "tauc_gap_ev": 5.117, "bulk_modulus_gpa": 123.117, "shear_modulus_gpa": 53.531, "electronic_dielectric_constant": 4.413, "hse06_gap_between_levels_at_gamma_ev": 4.785, "failures": [], "structure_from_the_learned_potential": {"cubic_cell_side_angstrom": 11.054, "positions_angstrom": {"Hf": [[10.777, 10.84, 0.91], [4.996, 4.016, 6.841], [4.267, 2.128, 0.516], [6.027, 8.162, 10.776], [7.424, 6.494, 8.342], [9.248, 9.227, 9.493], [6.53, 4.922, 1.576], [5.715, 0.727, 8.801], [5.145, 8.155, 2.875], [10.705, 10.589, 4.638], [10.844, 5.356, 3.646], [1.089, 8.032, 8.805], [1.937, 5.606, 6.407]], "La": [[8.747, 8.397, 2.804], [2.966, 10.0, 10.572], [1.013, 3.269, 0.587], [3.73, 5.747, 10.471], [3.49, 4.467, 3.331], [3.014, 10.303, 6.025], [1.831, 7.687, 1.987], [8.609, 2.394, 9.914], [7.44, 5.727, 4.76], [6.709, 9.653, 5.991], [9.507, 5.913, 0.272], [8.513, 2.282, 6.208]], "O": [[0.053, 4.694, 9.936], [6.914, 4.048, 6.291], [10.742, 6.872, 2.192], [6.075, 6.119, 11.046], [3.852, 0.95, 9.78], [7.43, 1.157, 2.407], [7.941, 6.248, 2.233], [7.355, 1.578, 8.165], [0.639, 9.097, 5.464], [3.413, 9.095, 3.237], [5.063, 10.614, 7.387], [2.662, 6.94, 7.873], [8.059, 3.789, 0.846], [9.064, 9.475, 5.121], [9.798, 2.965, 8.013], [2.832, 4.154, 7.593], [9.486, 0.221, 9.091], [1.618, 0.524, 4.254], [2.045, 9.865, 8.293], [2.365, 1.398, 1.08], [0.334, 9.967, 10.238], [7.878, 7.667, 10.077], [2.104, 7.702, 10.498], [4.172, 2.1, 2.612], [8.921, 6.098, 7.01], [4.983, 7.944, 9.109], [4.702, 11.043, 1.229], [9.288, 4.132, 4.286], [4.617, 3.083, 5.051], [6.544, 7.094, 6.567], [4.536, 0.157, 4.273], [0.445, 4.151, 6.308], [10.425, 10.06, 2.722], [10.654, 9.237, 7.884], [6.238, 1.656, 10.813], [6.895, 3.603, 3.254], [4.442, 8.554, 5.779], [6.76, 8.282, 4.07], [0.335, 6.647, 7.302], [8.923, 10.021, 0.478], [1.588, 6.067, 4.421], [6.586, 9.043, 1.592], [10.587, 0.733, 6.351], [8.282, 8.543, 7.728], [1.035, 1.647, 9.5], [1.673, 10.065, 1.496], [10.107, 1.684, 0.984], [4.791, 4.028, 1.082], [2.333, 5.394, 1.419], [4.321, 7.969, 0.912], [4.751, 2.379, 7.936], [10.404, 7.524, 9.789], [5.238, 6.145, 2.987], [10.384, 4.241, 1.965], [7.024, 0.878, 5.237], [8.482, 4.99, 9.26], [5.505, 5.468, 8.278], [1.92, 1.437, 6.9], [6.437, 10.154, 10.066], [10.122, 1.665, 4.078], [1.305, 3.504, 3.76], [9.681, 6.831, 4.601], [3.074, 3.419, 10.351], [3.985, 5.64, 5.854]], "Zr": [[6.76, 11.03, 0.928], [3.087, 0.171, 2.728], [4.598, 7.207, 7.186], [0.287, 0.226, 8.259], [8.914, 2.842, 2.621], [10.264, 4.861, 8.107], [0.781, 2.305, 5.238], [5.756, 1.786, 3.989], [2.746, 2.373, 8.571], [9.912, 7.97, 6.356]]}}, "structure_relaxed_by_dft": {"cubic_cell_side_angstrom": 10.986, "positions_angstrom": {"Hf": [[10.721, 10.768, 0.791], [4.956, 4.021, 6.834], [4.24, 2.104, 0.525], [5.934, 8.052, 10.833], [7.415, 6.451, 8.312], [9.159, 9.148, 9.446], [6.481, 4.883, 1.623], [5.651, 0.643, 8.733], [5.057, 8.124, 3.145], [10.656, 10.549, 4.555], [10.796, 5.307, 3.624], [1.04, 8.067, 8.703], [1.962, 5.688, 6.323]], "La": [[8.724, 8.366, 2.736], [3.086, 9.836, 10.407], [0.994, 3.255, 0.621], [3.696, 5.67, 10.445], [3.467, 4.429, 3.308], [2.943, 10.002, 5.899], [1.799, 7.671, 1.919], [8.515, 2.395, 9.846], [7.407, 5.715, 4.744], [6.724, 9.649, 5.921], [9.431, 5.853, 0.269], [8.484, 2.319, 6.151]], "O": [[0.058, 4.639, 9.886], [6.876, 4.066, 6.353], [10.66, 6.828, 2.152], [6.03, 6.031, 0.009], [3.808, 0.944, 9.723], [7.353, 1.142, 2.403], [7.903, 6.21, 2.21], [7.324, 1.386, 8.059], [0.643, 9.027, 5.409], [3.225, 9.076, 3.26], [4.977, 10.286, 7.426], [2.599, 7.422, 7.35], [7.969, 3.75, 0.844], [9.039, 9.435, 5.052], [9.825, 2.893, 7.955], [2.81, 4.295, 7.683], [9.483, 0.245, 9.241], [1.634, 0.519, 4.25], [1.985, 9.939, 8.221], [2.35, 1.502, 1.182], [0.302, 9.719, 10.14], [7.784, 7.605, 10.056], [2.101, 7.553, 10.303], [4.212, 2.062, 2.62], [8.899, 6.069, 6.967], [4.792, 7.885, 9.19], [4.633, 10.971, 1.189], [9.248, 4.088, 4.292], [4.57, 3.069, 5.067], [6.546, 7.112, 6.552], [4.585, 0.063, 4.241], [0.479, 4.196, 6.207], [10.474, 10.005, 2.634], [10.535, 9.26, 7.787], [6.206, 1.615, 10.702], [6.86, 3.582, 3.29], [4.563, 8.368, 5.387], [6.838, 8.188, 4.082], [0.353, 6.595, 7.302], [8.834, 9.894, 0.52], [1.631, 6.058, 4.349], [6.459, 8.999, 1.694], [10.525, 0.744, 6.287], [8.212, 8.509, 7.695], [1.059, 1.6, 9.523], [1.728, 10.071, 1.328], [9.994, 1.664, 0.96], [4.741, 4.002, 1.131], [2.28, 5.353, 1.429], [4.238, 7.87, 1.05], [4.715, 2.334, 7.876], [10.265, 7.412, 9.614], [5.233, 6.117, 3.071], [10.283, 4.213, 1.959], [7.048, 0.881, 5.198], [8.424, 4.9, 9.182], [5.453, 5.533, 8.231], [1.888, 1.525, 6.856], [6.315, 10.028, 10.04], [10.057, 1.632, 4.018], [1.283, 3.495, 3.698], [9.655, 6.787, 4.568], [3.075, 3.386, 10.31], [4.011, 5.641, 5.859]], "Zr": [[6.71, 10.925, 0.937], [3.058, 0.158, 2.692], [4.628, 7.254, 7.144], [0.27, 0.278, 8.203], [8.85, 2.795, 2.603], [10.248, 4.829, 8.056], [0.784, 2.31, 5.214], [5.714, 1.763, 3.998], [2.719, 2.388, 8.531], [9.854, 7.937, 6.29]]}}, "run_times": ["melt and quench on the learned potential PET-MAD-S 1.6 (with VASP's single points, to correct its pressure), 6 runs (99 to 102 atoms): 4,950 to 7,962 s each on 4 vCPUs (AMD EPYC, Intel Xeon).", "r²SCAN+rVV10 relaxation in VASP, 6 runs (99 to 102 atoms): 416 to 1,715 s each on 16 vCPUs (AMD EPYC, Intel Xeon).", "r²SCAN response to a field in VASP, 4 runs (99 to 102 atoms): 1,873 to 4,476 s each on 16 vCPUs (AMD EPYC, Intel Xeon).", "r²SCAN response to a field in VASP (again, by damped steps, as the Born charges had missed their sum rule), 2 runs (99 to 102 atoms): 3,258 to 4,797 s each on 16 vCPUs (AMD EPYC, Intel Xeon).", "r²SCAN+rVV10 force constants in VASP, 4 runs (99 to 102 atoms): 886 to 1,109 s each on 16 vCPUs (AMD EPYC, Intel Xeon).", "r²SCAN+rVV10 elastic constants in VASP, 6 runs (99 to 102 atoms): 1,206 to 3,062 s each on 16 vCPUs (AMD EPYC, Intel Xeon).", "HSE06 levels in VASP, 4 runs (99 to 102 atoms): 332 to 457 s each on 16 vCPUs (AMD EPYC, Intel Xeon).", "r²SCAN optical spectrum in VASP, 4 runs (99 to 102 atoms): 869 to 1,798 s each on 16 vCPUs (AMD EPYC, Intel Xeon)."]}